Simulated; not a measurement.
{"formula": "Ca2MnVO6", "space_group": "P2_1/m", "property": "dielectric response", "method": {"name": "r²SCAN+U (U = 1.7 eV on Mn and 1 eV on V) finite displacements for the vibrations and the Born charges, by forces and Berry phases, and HSE06 perturbation theory for the electronic permittivity, at 0 K, in its magnetic order", "program": "dft", "known_error": "In our tests of this method on magnetic insulators in which HSE06 gave a value, most of them with a U, the electronic permittivity was typically 5% from the measured one (12 crystals, whose mean errors reached 10%), and the static one typically 7% (15, many measured at room temperature, whose mean errors reached 21%)."}, "notes": ["Perturbation theory here doesn't take r²SCAN with spin, so the electronic permittivity is HSE06's, on the same structure.", "The indices and the reflectance, at normal incidence, hold well below the gap and above the vibrations, and the polarisability is by Clausius and Mossotti's relation. A single permittivity is a mean over directions, and the single index and the reflectance follow from the mean electronic permittivity. The principal indices are listed lowest first, and the birefringence is their spread.", "Tensors have x along a and y in the plane of a and b, and a Born tensor is that of the atom at its site's listed position, with a row for each direction of the field. An element's sites are numbered in the structure's order.", "The listed frequencies are harmonic, at Γ and transverse, with each degenerate set given once, and a negative one is imaginary. Stability away from Γ wasn't calculated.", "The remaining notes are on the crystal's structure and ground state.", "In our tests on oxides, the gap in r²SCAN with a U missed measured ones by 0.5 eV on average, and was about as often too wide as too narrow.", "r²SCAN+U can choose the wrong magnetic order, or give one to a crystal that really has none."], "caution": "Some of these results are doubtful; see the notes after them.", "values": {"static_permittivity": null, "electronic_permittivity": 5.93, "ionic_permittivity": null, "refractive_index": 2.44, "principal_refractive_indices": [2.364, 2.458, 2.484], "birefringence": 0.12, "reflectance_below_the_gap": 0.175, "electronic_polarisability_Å3_per_formula_unit": 16.2, "static_permittivity_tensor": null, "electronic_permittivity_tensor": [[5.79, 0, 0.23], [0, 6.17, 0], [0.23, 0, 5.84]], "born_charges_e": [{"site": "Ca1", "mean": 2.47, "tensor": [[3.15, 0, 0.44], [0, 2.41, 0], [-0.02, 0, 1.85]]}, {"site": "Ca2", "mean": 2.45, "tensor": [[1.91, 0, -0.24], [0, 2.39, 0], [-0.24, 0, 3.05]]}, {"site": "Mn", "mean": 4.24, "tensor": [[4.17, 0.46, 0.16], [-0.6, 4.48, 0.27], [1.21, 0.08, 4.08]]}, {"site": "V", "mean": 8.31, "tensor": [[7.05, -0.57, 0.6], [0.99, 9.71, 0.46], [0.29, -0.66, 8.17]]}, {"site": "O1", "mean": -3.28, "tensor": [[-1.61, 0, -0.14], [0, -6.86, 0], [0.01, 0, -1.38]]}, {"site": "O2", "mean": -2.65, "tensor": [[-1.87, 0, 0.08], [0, -4.32, 0], [-0.13, 0, -1.77]]}, {"site": "O3", "mean": -2.85, "tensor": [[-3.51, -0.03, 1.28], [0.13, -2.1, -0.16], [1.12, 0.12, -2.94]]}, {"site": "O4", "mean": -2.92, "tensor": [[-2.89, 0.09, -1.74], [-0.04, -1.8, 0.12], [-1.68, 0.26, -4.06]]}], "infrared_active_frequencies_cm-1": [-336, 16, 107, 146, 153, 170, 186, 188, 190, 210, 232, 233, 250, 274, 294, 298, 304, 306, 342, 362, 378, 388, 398, 420, 469, 489, 510, 522, 526, 537, 552, 579, 593], "permittivity_that_each_adds": null, "other_optical_frequencies_cm-1": [164, 173, 188, 194, 203, 227, 233, 251, 258, 287, 322, 348, 356, 370, 406, 468, 470, 476, 498, 508, 514, 712, 722, 781], "highest_polar_longitudinal_frequency_cm-1": 804}, "structure": {"cell": {"a": 5.352, "b": 7.405, "c": 5.499, "beta": 93.03}, "sites": [["Ca", "2e", 0.0052, 0.25, 0.4448], ["Ca", "2e", 0.4903, 0.25, 0.9519], ["Mn", "2a", 0, 0, 0], ["V", "2d", 0.5, 0, 0.5], ["O", "2e", 0.5794, 0.25, 0.5197], ["O", "2e", 0.9226, 0.25, 0.0143], ["O", "4f", 0.2293, 0.0395, 0.6846], ["O", "4f", 0.2985, 0.041, 0.2118]], "relaxed_in": "r²SCAN+U (U = 1.7 eV on Mn and 1 eV on V)", "starting_structure": "a guess, made by putting other elements into a known structure and scaling its cell"}, "ground_state": {"method": "r²SCAN+U", "program": "dft", "energy_above_hull_meV_per_atom": 65, "magnetic_order": "antiferromagnetic"}, "notes_on_the_results": {"notes": ["The static permittivity is too unsure to count as a result. A vibration at Γ is imaginary, at 336i cm⁻¹, so in r²SCAN+U the crystal would distort, unless zero-point motion or heat holds it. The ions' response holds only at a minimum. Moving the atoms along the vibration at 336i cm⁻¹ would lower the space group to P2_1. From the electrons and the real vibrations alone, the static permittivity would be 16.5 along b, and from 38.2 to 4058 in the plane of a and c, with a mean of 1371. That leaves out a polar vibration that came out imaginary or at zero, so a real crystal's value may be far higher for a field along that vibration's dipole.", "The lowest optical vibration's kinetic energy is 65% V and 35% O, and the highest one's 100% O.", "By site, the lowest vibration's kinetic energy is 65% V, 18% O1 and 12% O3.", "Where the gap without exact exchange is narrow or closed, as it is here, HSE06's electronic permittivity can be far off.", "The structure's symmetry forbids piezoelectricity.", "For comparison, the crystal was relaxed again and calculated wholly in PBEsol, with a U of 3.9 eV on Mn and 2.4 eV on V. Its volume there is 0.6% smaller. Its gap on the k-mesh is then 1.05 eV. That gives a mean electronic permittivity of 7.54 and no firm static one, with the lowest vibration at 301i cm⁻¹. That relaxation, and any run in PBEsol with phonons or Berry phases, count in this record's times, but not in its values."]}, "run_times": {"this_property": ["r²SCAN+U finite-difference Γ-point phonons with their ground state (40 atoms, 60 k-points, spin-polarised): 23 min on 16 vCPUs (AMD EPYC).", "r²SCAN+U single point with Berry-phase polarisation, 35 runs (40 atoms, 140 k-points, spin-polarised): 75 s to 6.5 min each on 16 vCPUs, summing to 2.0 h.", "HSE06 single point (40 atoms, 16 k-points, spin-polarised): 12 min on 16 vCPUs (Intel Xeon).", "HSE06 DFPT permittivity and Born charges with their ground state (40 atoms, 16 k-points, spin-polarised): 1.7 h on 32 vCPUs (Intel Xeon).", "PBEsol+U single point, 3 runs (40 atoms, spin-polarised): from 26 s (30 k-points) to 80 s (105 k-points) on 16 vCPUs (Intel Xeon), summing to 2.2 min.", "PBEsol+U search for the lowest filling of the orbitals (40 atoms, 6 k-points, spin-polarised, light settings): 39 s on 4 vCPUs (Intel Xeon).", "PBEsol+U relaxation (40 atoms, 30 k-points, spin-polarised, 6 steps): 60 s on 16 vCPUs (Intel Xeon).", "PBEsol+U single point with band energies, 4 runs (40 atoms, 105 k-points, spin-polarised): from 29 s (bands at 33 k-points) to 2.4 min (bands at 44 k-points) on 16 vCPUs, summing to 5.3 min.", "PBEsol+U DFPT Γ-point phonons, permittivity and Born charges with their ground state (40 atoms, 60 k-points, further k-points of its own for the field's response, spin-polarised): 12 min on 16 vCPUs (AMD EPYC).", "Together these used 100 vCPU-hours."]}}